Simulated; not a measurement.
{"formula": "C12H22CdN4O14", "space_group": "P-1", "property": "refractive index and optical absorption", "method": {"name": "r²SCAN+rVV10 by independent particles, moved to HSE06's gap, without excitons, local fields, phonons or spin–orbit coupling", "program": "dft", "known_error": "In our tests on three crystals of molecules or rare-gas atoms the refractive index was 6 to 9% too high, partly because their relaxed cells are denser than the measured ones."}, "notes": ["Local fields, which are strong in a molecule or a molecular ion, would lower the index most along its bonds, and can halve the birefringence, though they hardly changed a carbonate's.", "The onsets rest on HSE06's gap, which is too narrow in such crystals, and leave out excitons, which lower a real edge and so take back much of that error, or reverse it. In our two tests, that gap lay 0.3 and 0.4 eV above the measured edge of absorption.", "Coordinates of k are in the reciprocal axes of the conventional cell.", "The remaining notes are on the crystal's structure and ground state.", "In a crystal of molecules, the gap in r²SCAN+rVV10 was typically 35 to 45% narrower than by G₀W₀ in our tests."], "structure": {"cell": {"a": 6.771, "b": 8.709, "c": 9.583, "alpha": 63.85, "beta": 78.47, "gamma": 67.43}, "sites": [["N", "2i", 0.1414, 0.0774, 0.7477], ["N", "2i", 0.2443, 0.1762, 0.5009], ["H", "2i", 0.054, 0.432, 0.7006], ["H", "2i", 0.1971, 0.4828, 0.5174], ["H", "2i", 0.2376, 0.7127, 0.5909], ["H", "2i", 0.1885, 0.2954, 0.0339], ["H", "2i", 0.2454, 0.4579, 0.9039], ["H", "2i", 0.285, 0.2645, 0.3928], ["H", "2i", 0.3363, 0.3477, 0.6907], ["H", "2i", 0.3509, 0.8809, 0.18], ["H", "2i", 0.3322, 0.4123, 0.1394], ["H", "2i", 0.3274, 0.5542, 0.2003], ["H", "2i", 0.4651, 0.7831, 0.0637], ["Cd", "1a", 0, 0, 0], ["C", "2i", 0.1194, 0.7819, 0.7986], ["C", "2i", 0.1702, 0.9478, 0.695], ["C", "2i", 0.189, 0.2135, 0.6285], ["C", "2i", 0.1926, 0.3789, 0.634], ["C", "2i", 0.2357, 1.0076, 0.5392], ["C", "2i", 0.2911, 0.9261, 0.4254], ["O", "2i", 0.0469, 0.765, 0.9346], ["O", "2i", 0.1472, 0.664, 0.747], ["O", "2i", 0.2903, 0.7602, 0.4746], ["O", "2i", 0.328, 0.8247, 0.1182], ["O", "2i", 0.305, 0.3457, -0.0051], ["O", "2i", 0.3385, 0.0102, 0.2891], ["O", "2i", 0.3562, 0.426, 0.2304]], "relaxed_in": "r²SCAN+rVV10", "starting_structure": "a measured one from the Crystallography Open Database"}, "values": {"refractive_index_at_long_wavelengths": 1.68, "electronic_permittivity": 2.81, "refractive_index_at_589_nm": 1.71, "refractive_index_at_589_nm_by_polarisation": {"at 27° from a": 1.49, "at 15° from b": 1.77, "at 21° from c": 1.86}, "birefringence_at_long_wavelengths": 0.321, "birefringence_at_589_nm": 0.364, "abbe_number": 26, "onset_of_direct_absorption_at_1_per_μm_eV": 4.37, "onset_above_band_gap_eV": 0.01, "onset_of_direct_absorption_at_10_per_μm_eV": 4.42, "direct_absorption_at_589_nm_per_μm": 0, "efficiency_of_an_ideal_solar_cell_0.5_μm_thick_by_direct_absorption_percent": 0.0}, "ground_state": {"method": "r²SCAN+rVV10", "program": "dft", "energy_above_hull_meV_per_atom": 100, "magnetic_order": "none"}, "notes_on_the_results": {"notes": ["Every transition is moved up by 0.83 eV, which makes the least direct gap 4.37 eV, as in HSE06. That is also its band gap, to within 0.02 eV.", "The transition across r²SCAN+rVV10's least direct gap, at the zone-boundary point k = (0, 0.5, 0.5), is forbidden or nearly so: its Kane energy 2|p|²/m is under 0.01 eV. The first transition at that point whose mean Kane energy is 1 eV or more lies 0.33 eV higher. But absorption is strong just above that gap, so the transition across the least direct gap doesn't describe the edge.", "Some polarisation reaches 1 per μm at 4.37 eV, and each has done so by 5.35 eV. But they don't all reach it at once until 5.58 eV.", "Up to 11 eV, the mean ε₂, smoothed by 0.1 eV, has peaks of 3.5 at 4.7 eV, 4.2 at 6.2 eV and 1.8 at 9.1 eV.", "The remaining notes are on the crystal's structure and ground state.", "Its volume ends 8% smaller than in the measured structure from which it began. The calculation leaves out thermal and zero-point expansion."]}, "run_times": {"this_property": ["HSE06 single point with band energies (53 atoms, 18 k-points, bands at 8 k-points): 83 s on 16 vCPUs (Intel Xeon).", "r²SCAN+rVV10 single point with independent-particle optics (53 atoms, 48 k-points, 217 bands, k·p interpolation between the k-points): 92 s on 16 vCPUs (Intel Xeon).", "r²SCAN+rVV10 single point with independent-particle optics (53 atoms, 48 k-points, 1 k-point for the optics, 77 empty bands): 24 s on 16 vCPUs (AMD EPYC).", "Together these used 53 vCPU-minutes."]}}